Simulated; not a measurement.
{"formula": "Ba2MnPt4Sb3", "space_group": "P-4m2", "property": "magnetic ground state among collinear orders", "method": {"name": "r²SCAN", "program": "dft", "known_error": "On metals of V to Ni other than oxides and halides in our tests, it told rightly whether a magnet has a net moment or is an antiferromagnet in 82 of 96, made strong magnets' net moments 14% too large on average, and gave moments to 13 of 22 that have no magnetic order. Its competing phases and elements may have used any of our builds. Put on one zero, their energies agreed within 0.13 meV per atom in nine of ten, but about one magnetic run in fifty ended in another state."}, "notes": ["The moments are spins alone, and a site's is that within a sphere whose radius is about 0.4 of its atom's shortest bond.", "The values with spin–orbit coupling rest on a further run, with no atom moved and the spins started along c. All the others leave it out.", "Plain r²SCAN's moments in the antiferromagnetic metals that we tested were about right where the measured ones are large, but 1 to 2 μB too high where those are about 2 μB or less. Plain r²SCAN also gives moments, small or large, to many metals that have no magnetic order."], "caution": "Some of these results are doubtful; see the notes after them.", "values": {"magnetic_order": "antiferromagnetic", "kind_of_order_is_decided_in_this_method": true, "net_moment_μB_per_formula_unit": 0.0, "site_moments_μB": {"Mn": [4.21, -4.21]}, "with_spin_orbit": {"sizes_of_spin_moments_μB": {"Mn": 4.2}}, "without_it_on_the_same_k_points": {"sizes_of_spin_moments_μB": {"Mn": 4.21}}, "list_of_orders": [{"order": "the ground state's order (spins opposed in all of the Mn–Mn pairs at 4.71 Å and none at 10.64 Å)", "energy_meV_per_magnetic_atom": -97}, {"order": "spins opposed in all of the Mn–Mn pairs at 4.71 Å and all at 10.64 Å", "energy_meV_per_magnetic_atom": -75}, {"order": "spins opposed in half of the Mn–Mn pairs at 4.71 Å and all at 10.64 Å", "energy_meV_per_magnetic_atom": -49}, {"order": "spins opposed in half of the Mn–Mn pairs at 4.71 Å and none at 10.64 Å", "energy_meV_per_magnetic_atom": -33}, {"order": "parallel spins", "energy_meV_per_magnetic_atom": 0}]}, "structure": {"cell": {"a": 4.714, "c": 10.62}, "sites": [["Ba", "2g", 0, 0.5, 0.2521], ["Mn", "1a", 0, 0, 0], ["Pt", "1c", 0.5, 0.5, 0.5], ["Pt", "1d", 0, 0, 0.5], ["Pt", "2g", 0, 0.5, 0.8818], ["Sb", "1b", 0.5, 0.5, 0], ["Sb", "2g", 0, 0.5, 0.6252]], "relaxed_in": "r²SCAN", "starting_structure": "a calculated one from the Alexandria database"}, "ground_state": {"method": "r²SCAN", "program": "dft", "energy_above_hull_meV_per_atom": 62}, "notes_on_the_results": {"notes": ["By their coarse meshes of k-points, the list's energies can be several meV off.", "Spins are opposed in all of the Mn–Mn pairs at 4.71 Å and in none at 6.67 Å. The spins form alternating (110) layers, 3.3 Å apart.", "This is the lowest state found from six collinear starts. The list's distances and energies, per Mn, are from rougher runs with fewer k-points, on the structure relaxed from parallel spins. With the two compared states relaxed and with the full k-points, this state lies 97 meV per Mn below parallel spins. The list leaves out further states, from +1.6 up."]}}